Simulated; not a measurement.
{"film": "amorphous La₂O₃", "guest": "Tl", "charge": "+1", "method": "Plane-wave PAW DFT in our DFT code, at Γ, in fixed periodic cells with one added atom of the guest. Many starts were proposed by a learned potential, and r²SCAN found every structure here, with a cutoff of 330 eV, coarse grids and a held total spin. Energies are single points at those structures, with a free spin and the program's search for lower electronic states, in r²SCAN, r²SCAN+rVV10 and PBEsol at 570 eV, and in HSE06 and DD-PBE0 at 510 eV. (The cutoffs are smooth, and the program's warnings quote their upper ends, 10% higher.) Another method may prefer another site, spin or path than r²SCAN's. DD-PBE0 is PBE0 with 1/ε∞ of exact exchange, here 0.24. A full shell with a wide gap was tested for a magnetic state only in r²SCAN. There is no spin–orbit coupling, and no thermal or zero-point term. A cell's highest filled and lowest empty Kohn–Sham levels are given where they lie at the guest, shifted for its images, which can put them outside the gap.", "cells": "The film is modelled by 6 periodic cells, with no surface, which were chosen from 9 for a low energy and a wide gap. First the learned potential PET-MAD-S 1.6 quenched them from the melt at a median rate of about 400 K/ps, with springs to keep hot anions from pairing. r²SCAN, in an earlier build of our DFT code, then aged each by keeping whichever of over 100 local disturbances lowered it, and r²SCAN+rVV10 relaxed it to zero stress. This record uses 2 of them. Cell 2 is left out, as its film partly crystallised during the searches.", "check_against_measurements": "This film and charge haven't been checked. In the method's main check, which it missed, singly charged ions' barriers in SiO₂ and As₂Se₃ were about a quarter too low. Six looser comparisons were from 56% too low to 31% too high, and four disputed or doubtful measurements were missed by factors of 2 to 9.", "known_errors": "Cells' barriers scatter by a median 21% of their mean. A missed chain leaves a barrier too high, and a missed site too low. Searched twice as hard from another seed, 11 barriers under 2.8 eV moved by a mean of 7% (37% at worst). Higher ones are usually too high: 11 moved by a mean of 12% (39% at worst), mostly downwards. The RPA, at r²SCAN's structures, differed from 113 full shells' barriers by a mean of 4%, and VASP's r²SCAN from 14 barriers by 1%. In cells four times as large, 9 barriers at charge +1 moved by a mean of 1.4%, and 3 other saddles weren't found again. Real films have rarer and deeper traps, and other defects, than a few small cells do.", "film_alone": {"atoms_in_a_cell": {"La": 42, "O": 63}, "density_g_per_cm3": 6.2, "r²SCAN_permittivity_at_Γ_as_a_median_of_three_cells": {"static": 26.45, "optical": 4.24}, "gap_at_Γ_eV": {"r²SCAN": 3.77, "r²SCAN+rVV10": 3.68, "PBEsol": 3.3, "HSE06": 4.79, "DD-PBE0": 5.44}}, "definitions": "A cell's barrier is the highest top on the lowest chain of hops found that takes the guest from its lowest site to a site at least 10 Å away, and counts from the lowest site. The search, in r²SCAN, pulled the guest from the low sites in many directions, ran elastic bands between some of them, converged the saddles that mattered, and relaxed to both sides of each. The other methods were run only at the first site and r²SCAN's one or two highest tops, so they can miss their own highest. It's that atom's own barrier, with no field and no other defect. The charge is the whole cell's, and the barrier has no correction for its images. The film's strain energy is that of its atoms as they stand, with the guest taken away, over the untouched film. Its lasting change compares the last site with the first, each emptied and relaxed. Two of the film's atoms count as bonded up to 0.33 Å over their covalent radii's sum, unless both are Si, Ge, B or P and they share two or more N, O or C neighbours. A bond is listed as broken or made only if their distance also changes by over 0.5 Å, and a metal's contacts with metals, Si or Ge aren't listed.", "this_charge's_mean_energy_over_the_stablest_at_mid-gap_eV": {"r²SCAN": 0.0, "HSE06": 0.0}, "methods_spread_percent_of_r²SCAN's": 10, "methods_agree_on_the_cells'_order": true, "by_cell": {"cell 1": {"search": "7 paths that a learned potential proposed, 213 pulls and 10 bands met 127 sites and 42 converged saddles, in 17,834 force calls, of which the last 5,347 gained little or nothing.", "r²SCAN": {"lowest_site": {"film's_bonds_changed": {"broken": {"La–O": 32}, "made": {"La–O": 30}}, "neighbours_Å": "O 2.31, O 2.34, O 2.41, La 3.21, La 3.29", "guest's_Bader_charge_e": 0.52, "cell's_moment_μB": 0, "highest_filled_level": {"over_the_film's_valence_edge_eV": -0.05, "share_on_the_guest": 0.24}, "film's_strain_energy_eV": -0.16, "atoms_within_3.6_Å_of_the_guest_xyz": "O 0.03 -1.79 -1.46; O -1.36 1.19 -1.49; O 1.82 1.03 -1.20; O 0.65 2.42 1.95; La 0.26 -0.90 3.07; La -1.72 2.18 1.76; O -0.33 -2.80 1.71; La 2.29 -1.27 -2.13; La -1.29 -0.68 -3.15; La -1.67 -3.04 -0.26; La 0.16 2.82 -2.20"}, "highest_top": {"distance_from_the_lowest_site_Å": 7.5, "film's_bonds_changed_since_then": {"broken": {"La–O": 15}, "made": {"La–O": 15}}, "neighbours_Å": "O 2.35, O 2.51, O 2.57, La 3.00, La 3.07, La 3.17", "guest's_Bader_charge_e": 0.57, "cell's_moment_μB": 0, "highest_filled_level": {"over_the_film's_valence_edge_eV": 0.47, "share_on_the_guest": 0.22}, "film's_strain_energy_eV": 1.89, "atoms_within_3.6_Å_of_the_guest_xyz": "O -0.65 -2.25 -0.03; O 0.84 -0.49 -2.31; O 2.36 0.43 0.92; O -2.69 0.08 -0.51; O -0.83 0.20 2.84; La -1.56 1.06 -2.33; La 0.91 1.98 2.16; La -2.18 -1.45 1.72; La 2.38 -1.85 -0.98; O 1.56 3.18 0.16"}, "hops": [{"top_eV": 2.41, "neighbours_at_the_top_Å": "O 2.22, La 3.06, La 3.27", "next_site_eV": 2.08, "neighbours_there_Å": "O 2.38, O 2.44, O 2.62, La 3.07, La 3.11, La 3.48", "guest_moves_Å": 4.0, "film's_largest_move_Å": 1.5}, {"top_eV": 2.58, "top_is": "the highest point of a pull or a band, as no saddle converged", "neighbours_at_the_top_Å": "O 2.40, O 2.51, La 2.99, La 3.08, La 3.12, La 3.21, La 3.40", "next_site_eV": 2.25, "neighbours_there_Å": "O 2.43, O 2.51, O 2.53, La 3.02, La 3.09, La 3.18, La 3.19, La 3.34", "guest_moves_Å": 1.3, "film's_largest_move_Å": 1.3}, {"top_eV": 2.86, "neighbours_at_the_top_Å": "O 2.44, O 2.51, O 2.65, La 3.04, La 3.07, La 3.11", "next_site_eV": 2.54, "neighbours_there_Å": "O 2.40, O 2.45, La 2.99, La 3.14, La 3.25", "guest_moves_Å": 1.1, "film's_largest_move_Å": 1.4}, {"neighbours_at_the_top_Å": "O 2.35, O 2.51, O 2.57, La 3.00, La 3.07, La 3.17", "next_site_eV": 1.73, "neighbours_there_Å": "O 2.35, O 2.36, O 2.59, La 3.10, La 3.17, La 3.23, La 3.32", "guest_moves_Å": 4.6, "film's_largest_move_Å": 1.8, "lesser_sites_passed": 1}, {"top_eV": 1.94, "neighbours_at_the_top_Å": "O 2.34, O 2.37, O 2.51, La 3.07, La 3.16, La 3.19, La 3.30", "next_site_eV": 1.72, "neighbours_there_Å": "O 2.36, O 2.42, O 2.50, O 2.65, La 3.06, La 3.17, La 3.19, La 3.29", "guest_moves_Å": 0.2, "film's_largest_move_Å": 1.8, "lesser_sites_passed": 1}, {"top_eV": 3.19, "neighbours_at_the_top_Å": "O 2.34, O 2.67, O 2.69, La 3.06, La 3.14", "next_site_eV": 2.53, "neighbours_there_Å": "O 2.36, O 2.45, O 2.49, La 3.13, La 3.15", "guest_moves_Å": 3.2, "film's_largest_move_Å": 2.2, "lesser_sites_passed": 1}], "film's_bonds_changed_at_the_end": {"broken": {"La–O": 16}, "made": {"La–O": 22}}, "lasting_change_in_the_film_eV": 1.87}}, "cell 3": {"search": "75 pulls and 6 bands met 58 sites and 5 converged saddles, in 5,551 force calls, of which the last 4,395 gained little or nothing.", "r²SCAN": {"lowest_site": {"film's_bonds_changed": "none", "neighbours_Å": "O 2.37, O 2.50, O 2.69, La 3.28", "guest's_Bader_charge_e": 0.57, "cell's_moment_μB": 0, "highest_filled_level": {"over_the_film's_valence_edge_eV": 0.13, "share_on_the_guest": 0.22}, "film's_strain_energy_eV": 0.75, "atoms_within_3.6_Å_of_the_guest_xyz": "O 0.59 -1.60 1.64; O 1.71 1.78 0.45; O -1.72 2.06 -0.24; O -1.97 -1.85 -1.65; La 2.77 0.71 -1.46; La -2.40 0.53 -2.17; O -0.98 1.69 2.74; O 1.75 -1.02 -2.70; La -0.04 3.29 1.21; O -2.74 -0.84 2.16"}, "highest_top": {"distance_from_the_lowest_site_Å": 5.0, "film's_bonds_changed_since_then": {"broken": {"La–O": 5}, "made": {"La–O": 4}}, "neighbours_Å": "O 2.20, O 2.37, O 2.37, La 3.09", "guest's_Bader_charge_e": 0.58, "cell's_moment_μB": 0, "highest_filled_level": {"over_the_film's_valence_edge_eV": 0.61, "share_on_the_guest": 0.31}, "film's_strain_energy_eV": 3.25, "atoms_within_3.6_Å_of_the_guest_xyz": "O 1.84 -0.71 0.96; O 0.34 -1.31 -1.94; O 0.56 2.26 0.41; La -2.81 -0.24 -1.27; O -2.75 1.40 0.36; La 2.58 -1.12 -1.40; La 2.44 1.43 1.87; O -2.48 -2.38 -0.60; O 2.98 1.24 -1.45; La -1.20 2.83 1.82"}, "hops": [{"top_eV": 2.71, "top_is": "the highest point of a pull or a band, as no saddle converged", "neighbours_at_the_top_Å": "O 2.20, O 2.37, O 2.37, La 3.09", "next_site_eV": 1.95, "neighbours_there_Å": "O 2.45, O 2.48, O 2.68", "guest_moves_Å": 6.6, "film's_largest_move_Å": 2.5, "lesser_sites_passed": 1}, {"top_eV": 2.48, "top_is": "the highest point of a pull or a band, as no saddle converged", "neighbours_at_the_top_Å": "O 2.19, O 2.65, La 3.19, La 3.19", "next_site_eV": 0.26, "neighbours_there_Å": "O 2.25, O 2.45, La 3.51, La 3.75", "guest_moves_Å": 4.2, "film's_largest_move_Å": 2.5, "lesser_sites_passed": 3}], "film's_bonds_changed_at_the_end": {"broken": {"La–O": 4}, "made": {"La–O": 5}}, "lasting_change_in_the_film_eV": 0.81}}}, "doubts": ["Some of these results are doubtful; see the notes after them."], "notes_on_the_results": {"doubts": ["In cell 1 the guest leaves the film damaged, so a lower way probably exists, which may be a collective one.", "The highest top in cell 3 is the highest point of a pull or a band, as no saddle converged, so it's rough, and more often too high than too low.", "In cell 3 the guest leaves the film damaged, so a lower way probably exists, which may be a collective one."]}, "run_times": ["further relaxations at one charge, in r²SCAN at the searches' cutoff, in our DFT code, 2 runs (106 atoms): 111 to 116 s each on one H100.", "a stretch of the search for hops, in r²SCAN at the searches' cutoff, in our DFT code, 3 runs (106 atoms): 377 to 1,335 s each on one H100.", "searches for saddles and their ends with a learned potential, and not DFT, 2 runs (106 atoms): 244 to 258 s each on one shared H100.", "saddles from proposed paths, in r²SCAN at the searches' cutoff, in our DFT code (106 atoms): 345 s on one H100.", "bands that could complete a lower chain, in r²SCAN at the searches' cutoff, in our DFT code (106 atoms): 18 s on one H100.", "single points in r²SCAN, with the search for lower states, in our DFT code, 7 runs (105 to 106 atoms): 115 to 783 s each on 8 vCPUs (AMD EPYC 9755).", "single points in r²SCAN, then r²SCAN+rVV10, then PBEsol, with the search for lower states, in our DFT code, 5 runs (106 atoms): 129 to 239 s each on 8 vCPUs (AMD EPYC 9755).", "single points in HSE06, then DD-PBE0, with the search for lower states, in our DFT code, 5 runs (106 atoms): 16 to 34 s each on one H100.", "relaxations of the film with the guest taken out, in r²SCAN at the searches' cutoff, in our DFT code, 2 runs (105 atoms): 534 to 1,269 s each on 4 vCPUs (AMD EPYC 9755)."]}